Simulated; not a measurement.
{"formula": "Ba8Pd2Pt3", "space_group": "C2/m", "property": "plasma frequency and Fermi velocity", "method": {"name": "r²SCAN", "program": "The DFT code and BoltzTraP2 26.3.1", "known_error": "In our tests on 28 metals, its plasma frequencies missed the measured ones by 13% in the median and were mostly too high, most of all in the magnets Fe and FeSn, at 1.7 and 2.6 times the measured."}, "notes": ["BoltzTraP2 interpolated the bands from 105 irreducible k-points. The sums over the Fermi surface are at 300 K, without spin–orbit coupling. The plasma frequency is Drude's, unscreened. All electrons are taken to have one mean free path λ, which isn't calculated. Correlations that make electrons heavier are left out."], "values": {"plasma_frequency_eV": 1.65, "rms_fermi_velocity_1e5_m_per_s": 3.22, "resistivity_times_mean_free_path_1e-16_ohm_m2": 62.2, "lowest_plasma_frequency_eV": 1.5, "highest_plasma_frequency_eV": 1.89, "resistivity_times_mean_free_path_along_best_axis_1e-16_ohm_m2": 45.5, "resistivity_times_mean_free_path_along_worst_axis_1e-16_ohm_m2": 76.3}, "structure": {"cell": {"a": 14.927, "b": 9.152, "c": 7.736, "beta": 89.93}, "sites": [["Ba", "4i", 0.1146, 0, 0.3263], ["Ba", "4i", 0.3871, 0, 0.6661], ["Ba", "8j", 0.1267, 0.2397, 0.8341], ["Pd", "4i", 0.257, 0, 0.9955], ["Pt", "2a", 0, 0, 0], ["Pt", "4h", 0, 0.2519, 0.5]], "relaxed_in": "r²SCAN", "starting_structure": "a calculated one from the Alexandria database"}, "ground_state": {"method": "r²SCAN", "program": "dft", "energy_above_hull_meV_per_atom": 42, "magnetic_order": "none"}, "notes_on_the_results": {"notes": ["The plasma frequency is 1.89 eV at 9° from [101], 1.53 at 26° from [10−1] and 1.50 along b, with a root mean square of 1.65. On their own k-mesh, these sums have 0.41 states per eV and atom at the Fermi level.", "The resistivity times λ is 45.5 × 10⁻¹⁶ Ω m² at 4° from [101], 75.9 at 31° from [10−1] and 76.3 along b, with a harmonic mean of 62.2."]}, "run_times": {"this_property": ["r²SCAN single point with band energies, 3 runs (13 atoms, 90 k-points): from 17 s (bands at 46 k-points) to 74 s (bands at 320 k-points) on 16 vCPUs (AMD EPYC), summing to 2.0 min.", "BoltzTraP2, band interpolation and Boltzmann transport, 2 runs (13 atoms, 6 bands): 3 s (46 irreducible k-points) and 3 s (105 irreducible k-points) on 4 vCPUs (AMD EPYC).", "Together these used 32 vCPU-minutes."]}}